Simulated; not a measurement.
{"formula": "Cu2CoSnS4", "space_group": "I-42m", "property": "the optical frequencies, with the atoms that move in each", "method": {"name": "lattice dynamics at Γ, starting from the crystal as relaxed in PBE", "program": "our DFT code", "run_in": "PBE", "as_run": ["Our DFT code calculated the vibrations at Γ by perturbation theory in PBE, for the relaxed crystal, in its magnetic order and averaged over that order's domains."], "in_general": "The harmonic frequencies at the zone centre of the primitive cell are calculated in the ground state's own method and magnetic order, for a metal or an insulator. They leave out the longitudinal shift, anharmonicity and the rest of the zone, so they can't show that a crystal is stable. Against 15 or more crystals' measurements, r²SCAN's and HSE06's highest frequency was typically 2 or 3% off, more if soft. Our DFT code gives the force constants, or VASP the forces on displaced atoms, from which our own scripts take them. The scripts impose the crystal's symmetry and the acoustic sum rule, and find the modes."}, "notes": ["Our DFT code calculated the vibrations at Γ by perturbation theory in PBE, for the relaxed crystal, in its magnetic order and averaged over that order's domains."], "values": {"lowest_optical_vibration_at_Γ_in_cm⁻¹": 81, "highest_vibration_at_Γ_without_the_longitudinal_shift_in_cm⁻¹": 314}, "structure": {"cell": {"a": 5.414, "c": 10.729}, "sites": [["Cu", "4d", 0, 0.5, 0.25], ["Co", "2a", 0, 0, 0], ["Sn", "2b", 0, 0, 0.5], ["S", "8i", 0.2308, 0.2308, 0.1312]], "relaxed_in": "PBE", "starting_structure": "a measured one from the Crystallography Open Database"}, "notes_on_the_results": {"notes": ["Optical vibrations at Γ in cm⁻¹, each with the element that has the largest share of its kinetic energy: 81 (×2, 47% Cu), 86 (90% Cu), 105 (×2, 58% Cu), 106 (51% Sn), 156 (66% Cu), 162 (×2, 41% Cu), 248 (×2, 74% S), 255 (100% S), 269 (100% S), 291 (90% S), 297 (×2, 83% S), 298 (61% S), 299 (100% S), 305 (×2, 76% S), 314 (83% S). In a polar crystal these are the transverse frequencies.", "Each element's frequency in cm⁻¹, if one of its atoms moved in every primitive cell, all in step, with the other atoms held, as a root mean square over sites and directions: Cu 132, Co 193, Sn 149 and S 263. The root mean square of all the frequencies at Γ, with the three acoustic ones as zero, is 216 cm⁻¹."]}, "run_times": {"this_calculation": ["Our DFT code, PBE DFPT Γ-point phonons with their ground state (16 atoms, 120 k-points, spin-polarised): 39 min on 16 vCPUs (AMD EPYC)."]}}